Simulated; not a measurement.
{"formula": "Ir", "space_group": "Fm-3m", "property": "relaxed structure and ground state", "method": {"name": "r²SCAN+rVV10", "program": "dft", "spin_orbit_shift_from": {"band gap": "r²SCAN+rVV10+SOC"}, "in_general": "The crystal is relaxed with density functional theory in a plane-wave PAW code, using r²SCAN+rVV10, with spin. That is r²SCAN, a meta-GGA functional, with the nonlocal rVV10 term for dispersion forces. DFT starts from a learned potential's guess (PET-MAD or PET-OMat) where that lies near the starting structure, and from the starting structure too where the guess goes far. A few collinear magnetic orders are tried wherever a moment survives, and the relaxation keeps the starting symmetry unless such an order lowers it. All this is at 0 K, for perfectly ordered crystals, without zero-point energy, spin–orbit coupling or a Hubbard U."}, "values": {"volume_Å3_per_atom": 14.08, "density_g_per_cm3": 22.67, "formation_energy_eV_per_atom": 0.0, "cohesive_energy_eV_per_atom": 7.6, "band_gap_eV": 0.0, "formation_energy_with_spin_orbit_eV_per_atom": 0.0, "band_gap_with_spin_orbit_eV": 0.0, "magnetic_order": "none"}, "structure": {"cell": {"a": 3.833}, "sites": [["Ir", "4a", 0, 0, 0]], "relaxed_in": "r²SCAN+rVV10", "starting_structure": "a measured one from the Crystallography Open Database", "before_relaxation": {"space_group": "Fm-3m", "cell": {"a": 3.839}, "sites": [["Ir", "4a", 0, 0, 0]]}}, "measured": ["Measured at an unlisted temperature: a = 3.839 Å (Wyckoff, Crystal Structures, volume 1, 1963; COD 9008470). The relaxed volume is 0.5% smaller."], "notes_on_the_results": {"notes": ["Relaxed Ir: space group Fm-3m, 1 atom in the primitive cell, 14.08 Å³ per atom, 22.67 g/cm³", "Neighbours: Ir has 12 Ir at 2.71 Å [cuboctahedron].", "Formation energy: 0.000 eV per atom, from fcc Ir (space group Fm-3m).", "Magnetism: no moments. No lower state came from starting with parallel or opposed spins.", "Band gap (r²SCAN+rVV10): none, so it is a metal. The density of states at the Fermi level, averaged over about 0.1 eV, is 0.86 per eV per atom.", "In r²SCAN+rVV10 it is a metal with spin–orbit coupling and without it. The coupling hardly changes the density of states at the Fermi level.", "In r²SCAN+rVV10 the coupling hardly changes the formation energy."]}, "run_times": {"this_calculation": ["r²SCAN+rVV10 single point, 5 runs: from 2 s (1 atom, 9×9×9 k-mesh, spin-polarised) to 7 s (2 atoms, 2,048 k-points, spin-polarised, light settings) on 4 vCPUs (AMD EPYC), summing to 20 s.", "r²SCAN+rVV10 relaxation, 2 runs (1 atom): 6 s (18×18×18 k-mesh, 5 steps) and 6 s (24×24×24 k-mesh, 4 steps) on 4 vCPUs (AMD EPYC).", "r²SCAN+rVV10 single point with band energies (1 atom, 15×15×15 k-mesh, bands at 413 k-points): 2 s on 4 vCPUs (AMD EPYC).", "r²SCAN+rVV10 single point with density of states (1 atom, 21×21×21 k-mesh): 2 s on 4 vCPUs (AMD EPYC).", "r²SCAN+rVV10+SOC single point with density of states (1 atom, 21×21×21 k-mesh): 8 s on 4 vCPUs (AMD EPYC).", "Together these used 2.9 vCPU-minutes."]}}